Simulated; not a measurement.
{"formula": "Ag5Al", "space_group": "P-62m", "property": "Bader charges", "method": {"name": "r²SCAN, with Bader's analysis of the density", "program": "our DFT code", "known_error": "In our tests on over 100 crystals, our DFT code's and VASP's mean charges of an element differed by 0.01 e in the median, and by about 0.3 e at most, in perchlorates, where our DFT code's match a calculation with all the electrons."}, "notes": ["Sites are numbered by element in the order of the structure's list, and are given only where an element's atoms differ by 0.05 e or more.", "A Bader charge is not an oxidation state: in a salt it's usually smaller, and in an alloy it also counts how the atoms share the space.", "Our own script averages the atoms' charges, and gives any maximum of the density on a bond between two like atoms of a non-metal or metalloid to those atoms.", "Electrons between the atoms, as in an electride, count as an atom's unless the density has a maximum there."], "structure": {"cell": {"a": 4.968, "c": 4.726}, "sites": [["Ag", "2c", "1/3", "2/3", 0], ["Ag", "3g", 0.3259, 0, 0.5], ["Al", "1a", 0, 0, 0]], "relaxed_in": "r²SCAN", "starting_structure": "a calculated one, made by putting other elements into a structure from the Materials Project or the Crystallography Open Database and relaxing it with the learned potential PET-OMat"}, "values": {"mean_charges_e": {"Ag": -0.2, "Al": 1.01}, "charges_of_unlike_sites_e": {"Ag1": -0.26, "Ag2": -0.16}, "mean_basin_volumes_Å3": {"Ag": 17.8, "Al": 12.0}}, "ground_state": {"method": "r²SCAN", "program": "our DFT code", "energy_above_hull_meV_per_atom": 24, "magnetic_order": "none"}, "run_times": {"this_property": ["Our DFT code, r²SCAN single point with Bader charges (6 atoms, 1,100 k-points): 14 s on 4 vCPUs (AMD EPYC)."]}}